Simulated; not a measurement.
{"step": "Sc(MeCp)* + H* → Sc* + MeCpH*", "abbreviations": {"MeCpH": "1-methylcyclopentadiene, C6H8", "MeCp": "methylcyclopentadienyl, C6H7"}, "face": "Al₃Sc(111)", "about": "Part of a network of reactions for the thermal atomic layer deposition of Al3Sc on itself. The slab was cut from the crystal at rev-vdW-DF2's lattice (a = 4.094 Å), and is 7.3 Å thick, with its lowest 50% of atoms held and Al and Sc outermost. In rev-vdW-DF2 it had the lowest surface energy of 9 endings of 5 low-index faces that aren't polar, each in its smallest cell, at chemical potentials midway between those of the film's equilibria with its two neighbouring solids. In rev-vdW-DF2's tests of this slab with Cl, CO and an adatom, a finer k-mesh than the energies' moved an energy of adsorption by up to 0.03 eV (2.3%), a wider cell (where the site was the same) by 0.04 eV (2.8%), and more held layers by 0.11 eV (7.6%), where the percentages are of those energies' mean size.", "method": "Plane-wave PAW DFT in our DFT code. rev-vdW-DF2 made the structures and vibrations, from starts that learned potentials proposed, and r²SCAN+rVV10, optB88-vdW and RPBE are single points on those structures. optB88-vdW is close kin to rev-vdW-DF2, so their agreement shows little, and RPBE has no dispersion, so it binds large fragments too weakly. A star marks what is adsorbed. Each fragment is alone in its cell on a clean face, where a film that grows is crowded and rough. Energies are electronic, with no zero-point energy unless they say so. The slab is Al48Sc16, with its lowest 32 atoms held, in a cell of 1.16 nm² by 27.5 Å, with a dipole correction. Its k-mesh is 2×2 shifted for structures and 3×3 shifted for energies, which are extrapolated from a Gaussian smearing of 0.2 eV. Each energy had a search for lower electronic states. rev-vdW-DF2's also tested for a magnet, and the other methods have spin only where it found one. Wavenumbers are with the slab held still, so by the reduced mass the stretch of a bond to one of its atoms is too low, by up to about half where that atom is much the lighter. Reactants and products are each at their lowest found, and apart, from runs that aren't among those timed here. Atoms count as bonded within 1.22 times the sum of their covalent radii plus 0.1 Å, and hollows of different stacking aren't told apart.", "search": "The learned potential PET-MAD began 32 scans, and refined the lowest. Another learned potential climbed from 32 copies of the lowest tops. DFT tried 2 of the lowest paths, and a lower one may exist. Moves between sites and conformers are taken to be faster than the step. One calculator jumped between all these structures, which is the likely cause of any warning on its trajectory's energy.", "known_errors": ["Against 15 barriers of small molecules on Ru, Rh, Ir and NiAl, derived from measurements (three are those of functionals that match molecular beams, one of them RPBE), the mean absolute error was 0.41 eV (46% of the mean size) in rev-vdW-DF2, 0.50 (55%) in r²SCAN+rVV10, 0.35 (39%) in optB88-vdW and 0.16 (18%) in RPBE. On average rev-vdW-DF2 put the 7 from the gas 0.56 eV (77%) too low, the 5 splittings on the surface 0.29 eV (31%) too low and the 3 recombinations 0.28 eV (22%) too high. In rev-vdW-DF2, 29 differences between them of over 0.2 eV (0.87 on average) were 58% off, and 86% had the right sign. So rev-vdW-DF2 missed our pass mark (0.2 eV and 25%, with differences under 50% off and 85% right in sign). RPBE met it. Trends between faces are barely tested. No measured case had a halogen, a precursor or a large ligand, or was on Mo or a silicide.", "In all 26 whole reactions that were checked against tabulated enthalpies (of metal halides, carbonyls and RuO₄), all four methods put the way from the gaseous precursor to the film too far uphill, by a mean 1.6 to 1.9 eV a molecule (47% to 57% of the mean size). Their spread doesn't show this error, and how it's shared among the steps is unknown.", "A random 162 steps were searched again on PET-MAD alone, about three times as hard and from another seed. In rev-vdW-DF2 its top was over 0.1 eV lower (about 14% of a typical barrier) in 24, and that much higher in 11. Only 10 of the lower ones were converged saddles that lead to the products, and those were at most 0.5 eV lower.", "As a test of the program alone, VASP made r²SCAN+rVV10 single points on the same structures for 1099 steps of smaller fragments without spin. Its barriers differed from our DFT code's by a mean 0.004 eV (0.6% of their mean size), and by at most 0.03."], "reaction_energy_eV": {"rev-vdW-DF2": 2.1, "r²SCAN+rVV10": 2.34, "optB88-vdW": 2.17, "RPBE": 2.47, "range": "0.37 eV, 16% of their mean size (0.24 eV without RPBE)", "signs": "agree"}, "in_rev-vdW-DF2": {"apart": {"Sc(MeCp)*": "Sc to 3 Al", "H*": "H to 2 Al and 1 Sc", "Sc*": "Sc to 3 Al", "MeCpH*": "C to 1 Sc (×2); C to 1 Al and 1 Sc (×2)"}, "at_the_top": {"bonds_to_the_slab_Å": {"Sc1–Al(s)": [2.68, 2.71, 2.73], "C6–Al(s)": [2.33], "C9–Al(s)": [2.13], "C13–Sc(s)": [2.44]}, "own_bonds_Å": {"C2–C6": 1.52, "C6–C7": 1.54, "C7–C9": 1.52, "C9–C11": 1.47, "C6–C13": 1.48, "C11–C13": 1.39}, "bader_charge_e": -0.42, "bader_charges_e": {"Sc1": 0.89, "C2": 0.01, "C6": -0.42, "C7": 0.03, "C9": -0.48, "C11": -0.13, "C13": -0.22}, "work_function_eV": {"clean": 4.43, "with_it": 3.41}, "d_band_centre_of_the_bonded_atoms_when_clean_eV": 1.95, "largest_move_of_a_slab_atom_Å": 0.28}}, "run_times": ["a search for a fragment's poses with the learned potential PET-MAD (78 atoms): 701 s on 16 vCPUs (AMD EPYC).", "a search for a step's saddles with the learned potential PET-MAD (79 atoms): 1,844 s on 16 vCPUs (AMD EPYC).", "rev-vdW-DF2 search for a saddle and its ends in our DFT code, with the learned potential PET-MAD choosing the steps (79 atoms): 1,508 s on 16 vCPUs (AMD EPYC).", "rev-vdW-DF2 relaxation of a slab in our DFT code (64 atoms): 17 s on 16 vCPUs (AMD EPYC).", "rev-vdW-DF2 single point on a slab in our DFT code, with a search for lower electronic states, 3 runs (64 to 79 atoms): 16 to 259 s each on 16 vCPUs (AMD EPYC).", "r²SCAN+rVV10 single point on a slab in our DFT code, with a search for lower electronic states, 2 runs (64 to 79 atoms): 87 to 110 s each on 16 vCPUs (AMD EPYC).", "optB88-vdW single point on a slab in our DFT code, with a search for lower electronic states, 2 runs (64 to 79 atoms): 23 to 57 s each on 16 vCPUs (AMD EPYC).", "RPBE single point on a slab in our DFT code, with a search for lower electronic states, 2 runs (64 to 79 atoms): 17 to 19 s each on 16 vCPUs (AMD EPYC).", "searches for saddles and their ends with a learned potential, and not DFT (79 atoms): 22 s on one shared H100.", "rev-vdW-DF2 relaxation of a held top in our DFT code, with the learned potential PET-MAD choosing the steps (79 atoms): 61 s on 16 vCPUs (AMD EPYC).", "rev-vdW-DF2 force constants of an adsorbate by finite differences in our DFT code, 3 runs (79 atoms): 411 to 481 s each on 16 vCPUs (AMD EPYC)."]}